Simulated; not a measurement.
{"formula": "Y4Ti3GeO14", "space_group": "R-3m", "property": "point defect", "of": {"defect": "Ti vacancy"}, "method": {"name": "r²SCAN supercell at one k-point, searched from several starting structures in PBEsol, corrected for its size, and set against HSE06's band edges", "program": "VASP 6.6.1, with our DFT code for the band edges and the permittivity, and pydefect 0.10.1 for the correction"}, "notes": ["Charges from +4 to −4 were calculated, in a supercell of 88 atoms whose images lie 10.1 Å apart. There, at one mean-value k-point, away from Γ, VASP relaxed 72 defect structures with PBEsol, and then, with r²SCAN, the best at each charge that the defect held. A relaxation stops, often at its first step in the second functional, once it is predicted to gain under 4 meV more in the first or 8 meV in the second, and that gain is counted. One that runs out of steps may have up to 50 meV left. The size correction (after Kumagai and Oba) uses a static permittivity of 42 to 103 by axis.", "Its structure at a charge of +2 isn't described here, and may differ by bonds that are broken or made. Only the nearest neighbours are listed, so longer bonds may be left out. In such a compound of Ti, HSE06's gap may be too wide as well as too narrow, and the levels' depths err with it. The edges' error also passes into the formation energies of charged states, and of those with a shallow or localised carrier.", "The remaining notes are on the crystal's structure and ground state.", "In a wide-gap oxide of Ti, V, Nb, Ta, Mo or W, the gap in r²SCAN is typically 0 to 15% below the measured edge of absorption, by our tests."], "caution": "Some of these results are doubtful; see the notes after them.", "values": {"host_band_gap_eV": 4.49, "stable_charges": null, "transition_levels": [{"charges": "+4/+3", "above_valence_band_eV": 0.99, "below_conduction_band_eV": 3.5}, {"charges": "+3/+2", "above_valence_band_eV": null, "below_conduction_band_eV": null}, {"charges": "+2/+1", "above_valence_band_eV": null, "below_conduction_band_eV": null}, {"charges": "+1/0", "above_valence_band_eV": 1.62, "below_conduction_band_eV": 2.87}, {"charges": "0/-4", "above_valence_band_eV": 1.73, "below_conduction_band_eV": 2.76}], "formation_energy_with_fermi_level_at_valence_band_top_eV": {"+4": 1.04, "+3": 2.03, "+2": null, "+1": 4.5, "0": 6.12, "-1": 7.88, "-2": 9.97, "-4": null}, "formation_energy_with_fermi_level_in_mid_gap_eV": null, "growth_for_these_energies": {"favours_the_defect": "most", "chemical_potentials_from_elements_at_0_K_eV": {"Ti": -8.07}, "in_equilibrium_with": ["the phases into which the crystal would decompose, in its place", "O₂ gas at 1000 K and 1 bar", "solid Y₂Ti₂O₇ (structure by analogy)", "solid Y₂TiO₅ from the Materials Project"]}, "opposite_growth": {"chemical_potentials_from_elements_at_0_K_eV": {"Ti": -4.41}, "in_equilibrium_with": ["the phases into which the crystal would decompose, in its place", "elemental Ge", "solid Y₂Ge₂O₇ from the Materials Project", "solid Y₂Ti₂O₇ (structure by analogy)"], "adds_to_formation_energy_eV": 3.66}, "unpaired_electrons": {"+4": 0, "+3": 1, "+2": 0, "+1": 1, "0": 0, "-4": null}}, "structure": {"cell": {"a": 7.116, "c": 17.373}, "sites": [["Y", "3a", 0, 0, 0], ["Y", "9d", 0.5, 0, 0.5], ["Ti", "9e", 0.5, 0, 0], ["Ge", "3b", 0, 0, 0.5], ["O", "6c", 0, 0, 0.1255], ["O", "18h", 0.132, 0.868, 0.4435], ["O", "18h", 0.1362, 0.8638, 0.6949]], "relaxed_in": "r²SCAN", "starting_structure": "a guess, made by putting other elements into another crystal's structure, and relaxing or resizing it with learned potentials"}, "ground_state": {"method": "r²SCAN", "program": "our DFT code", "energy_above_hull_meV_per_atom": 6, "magnetic_order": "none"}, "notes_on_the_results": {"notes": ["Aligned by the mean electrostatic potential, HSE06's valence-band top lies 0.73 eV below r²SCAN's, and its conduction-band bottom 0.54 eV above r²SCAN's, whose gap is 3.22 eV with the supercell's settings. Unless it is said below, a deep level stays put while those edges move, so its depth changes by that edge's shift.", "At a charge of −4, its 6 nearest O (at first 1.96 Å away) move about 0.2 Å outwards. At a charge of 0, one O atom nearby moves 1.8 Å, into the empty site, and then has 2 O at 1.45 Å. At a charge of +1, with one unpaired electron and 71% of the atoms' spin on two O, one O atom nearby moves 2.0 Å, into the empty site, and then has 2 O at 1.41 Å. At a charge of +3, with one unpaired electron and 65% of the atoms' spin on two O, one O atom nearby moves 1.6 Å towards the site, and then has 2 O at 1.43 Å, while one other O atom moves 1.3 Å, and 5 atoms have between them formed 3 O–O bonds of 1.37 to 1.44 Å. At a charge of +4, one O atom nearby moves 1.5 Å towards the site, and then has 2 O at 1.34 to 1.41 Å, while one other O atom moves 1.5 Å, and 5 atoms have between them formed 3 O–O bonds of 1.32 to 1.41 Å.", "At a charge of −2 it or the atoms near it can rearrange, but the best such structure that was found misses being stable by 0.39 eV where it comes nearest: one O atom nearby moves 1.0 Å, and then has 1 O at 1.44 Å, while one other O atom moves 0.7 Å.", "These energies put the crystal 6 meV per atom above its competing phases of other formulas, which is within the functional's error, so it is taken as level with them, which narrows the chemical potentials' range or fixes them.", "At a charge of 0 the defect can capture an electron from the conduction-band bottom, which frees 2.73 eV. Its luminescence isn't settled, since with the atoms held the charge of −1 didn't stay on the defect, so these numbers are only for information. The atoms then move, and give 2.56 eV to phonons, so the emission peaks at 0.17 eV. Of that relaxation, 0.15 eV is the correction for the cell's size, mostly for the ions' polarisation beyond it. The motion and its forces are only those within the cell. By the forces that set off that motion, the phonons' mean energy is 12 meV, and so the Huang–Rhys factor is 205. That makes the band 0.42 eV wide at half its height in the cold, and 0.86 eV at 300 K. The two states' parabolas cross 0.00 eV up, which is the classical barrier to capture without light. Any error in HSE06's gap passes into these energies. This capture is at the level (0/−1), 1.77 eV above the valence-band top and 2.73 eV below the conduction-band bottom. That isn't among the levels above, since the state at a charge of −1 misses being stable by 0.03 eV where it comes nearest. In that state, with one unpaired electron and 89% of the atoms' spin on two O, one O atom nearby moves 1.0 Å, and then has 1 O at 1.32 Å, while one other O atom moves 0.7 Å.", "At a charge of +1 at least one starting structure didn't settle, or rearranged the whole cell, and is left out. At a charge of −2 or above, the vacancy's holes can bond the anions around it in many ways. So further starting structures brought those anions together, or moved one towards the empty site. The most promising new structures, if any, were also relaxed in r²SCAN, and count where it finds them clearly lower. A still lower one isn't ruled out.", "Where this defect's charge is +4, +3, +2 or +1, an atom has left its site, or a carrier lies some way off, so the defect has no clear centre. The size correction's point charge is then put at whichever of several places, among the defect's parts, makes the correction largest. One point charge describes so extended a defect only roughly, so those energies and their levels are less sure.", "The closed shell at a charge of +2 came out unstable beside a stable open one, from whose structure it wasn't started. So a lower form or spin of it may have been missed, and its energy and levels aren't settled. With the Fermi level at the valence-band top, Ge on Ti's site and a distant vacancy of Ge together cost 1.5 eV less, so there this vacancy may turn into such a pair.", "These numbers aren't settled, and are only for information. The charges that came out stable are +4, +3, +1, 0 and −4. With the Fermi level at the valence-band top, the formation energy came out at 3.63 eV at a charge of +2. Counted from the valence-band top, the runs put the level (+3/+1) at 1.23 eV.", "O₂ is taken as no richer than at 1000 K and 1 bar, and all else is at 0 K. With the Fermi level near enough to the conduction-band bottom its energy is below zero, so it would form until it had pushed the Fermi level back.", "Separate calculations, on this crystal or similar ones, suggest that, at a charge of −3 or −4, the vacancy may have a lower structure than this search found, in which an atom of another element has left its own site for the empty one. So the values that this is estimated to change most aren't given, and others may be off by some tenths of an eV. The other values and notes are for the structures that were found, which may persist behind a barrier that wasn't calculated."], "on_the_method": {"known_error": "This sort of defect wasn't checked systematically, but donors' levels deeper than 0.1 eV were 0.4 eV from measured ones on average, and anion vacancies' 0.6 eV; formation energies were 0.5 eV off for Schottky and Frenkel pairs, nearly all in halides, and a like calculation of neutral oxygen vacancies was 0.8 eV off."}}, "run_times": {"this_property": ["Our DFT code, r²SCAN single point (22 atoms, 50 k-points): 5 s on 4 vCPUs (AMD EPYC).", "Our DFT code, HSE06 single point with band energies (22 atoms, 3×3×3 k-mesh, bands at 2 k-points): 47 s on 16 vCPUs (AMD EPYC).", "Our DFT code, r²SCAN single point with band energies (22 atoms, 4×4×4 k-mesh, bands at 4 k-points): 7 s on 4 vCPUs (AMD EPYC).", "Our DFT code, r²SCAN DFPT Γ-point phonons, permittivity and Born charges with their ground state (22 atoms, 50 k-points, further k-points of its own for the field's response): 40 s on 16 vCPUs (AMD EPYC).", "pydefect, finite-size charge corrections, 75 runs: 2 to 4 s each on 4 vCPUs, summing to 3.2 min.", "Its runs, timed or not, include those on the perfect crystal, and any on an element, but not those behind its hull of competing phases."]}}